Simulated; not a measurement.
{"formula": "BiB2O4F", "space_group": "P3_2", "property": "orbital make-up of the electronic states", "method": {"name": "r²SCAN, with Löwdin's projections of the states", "program": "our DFT code", "known_error": "In our tests on 61 crystals, our DFT code and VASP agreed within 0.05 eV on a centre and 1 point on a share nine times in ten, but another choice of orbitals often changes a share by 10 to 60% of itself, and typically moves a centre by 0.1 eV, or by 0.3 for an early metal's d and 0.7 for a metal's p."}, "notes": ["Our DFT code projects the states on free atoms' orbitals, made orthogonal by Löwdin's method, and our own script averages over energy, so counts and shares are approximate.", "A shell's centre is the mean energy of the middle 80% of its filled states, over all its element's atoms, and its marks are the means around their 10% and 90% points. Its count includes its share of the bonds, so a formally empty shell has one too.", "What a shell has below the lowest energy that is counted, as in the 2s bands of N, O and F, is left out, so its count can be short.", "Energies are from the valence-band top, and states are counted down to −12 eV, or −17 for Bi 6s. A shell may have gaps between its marks, so its centre is a mean and needn't be a level. Weight in a distant band can pull a mark far out, and the centre too.", "The shares of the highest filled and the lowest empty state are means over any states that are degenerate with them. Those within 0.3 eV can differ, since a flatter band nearby can outweigh that state.", "The rest of the states lies in shells that aren't named, such as most elements' outer s, or in no orbital, as between the atoms.", "These states are calculated without spin–orbit coupling, which would split Bi 6p.", "The remaining notes are on the crystal's structure and ground state.", "With spin–orbit coupling a gap in r²SCAN is usually too narrow, so it needn't be nearer the real one than the gap without."], "structure": {"cell": {"a": 6.721, "c": 6.47}, "sites": [["Bi", "3a", 0.0392, 0.4332, 0], ["B", "3a", 0.0171, 0.3967, 0.4508], ["B", "3a", 0.0236, 0.9035, 0.0019], ["O", "3a", 0.0372, 0.0944, 0.886], ["O", "3a", 0.1491, 0.5915, 0.3148], ["O", "3a", 0.1531, 0.3528, 0.6006], ["O", "3a", 0.3113, 0.1093, 0.6408], ["F", "3a", 0.5766, 0.1439, 0.9029]], "relaxed_in": "r²SCAN", "starting_structure": "a measured one from the Crystallography Open Database"}, "values": {"filled_shells": {"Bi 6s": {"electrons_per_atom": 1.8, "centre_eV": -7.75, "lower_mark_eV": -9.8, "upper_mark_eV": -0.9}, "Bi 6p": {"electrons_per_atom": 1.2, "centre_eV": -3.57, "lower_mark_eV": -6.3, "upper_mark_eV": -1.2}, "B 2p": {"electrons_per_atom": 1.0, "centre_eV": -5.59, "lower_mark_eV": -7.8, "upper_mark_eV": -2.6}, "O 2p": {"electrons_per_atom": 4.9, "centre_eV": -3.11, "lower_mark_eV": -7.5, "upper_mark_eV": -0.5}, "F 2p": {"electrons_per_atom": 5.6, "centre_eV": -3.92, "lower_mark_eV": -6.6, "upper_mark_eV": -1.8}}, "shares_within_0.3_eV_of_the_valence_band_top_percent": {"O 2p": 87, "Bi 6s": 6, "F 2p": 2, "Bi 6p": 2, "the rest": 2}, "shares_within_0.3_eV_of_the_conduction_band_bottom_percent": {"Bi 6p": 73, "O 2p": 12, "B 2p": 2, "Bi 6s": 1, "F 2p": 1, "the rest": 11}, "shares_of_the_highest_filled_state_percent": {"O 2p": 92, "Bi 6s": 3, "F 2p": 2, "Bi 6p": 2, "the rest": 1}, "shares_of_the_lowest_empty_state_percent": {"Bi 6p": 71, "O 2p": 10, "B 2p": 3, "Bi 6s": 1, "F 2p": 1, "the rest": 14}}, "ground_state": {"method": "r²SCAN", "program": "our DFT code", "energy_above_hull_meV_per_atom": 0, "magnetic_order": "none"}, "notes_on_the_results": {"notes": ["The remaining notes are on the crystal's structure and ground state.", "Without spin–orbit coupling, a wide gap in r²SCAN of an oxide of Bi is typically within about 10% of the measured edge of absorption."]}, "run_times": {"this_property": ["Our DFT code, r²SCAN single point with density of states (24 atoms, 100 k-points, 900-point k-mesh for the density of states): 34 s on 16 vCPUs (AMD EPYC)."]}}